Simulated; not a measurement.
{"formula": "Cu2Mo3Se4", "space_group": "P-1", "property": "plasma frequency and Fermi velocity", "method": {"name": "r²SCAN", "program": "The DFT code and BoltzTraP2 26.3.1", "known_error": "In our tests on 28 metals, its plasma frequencies missed the measured ones by 13% in the median and were mostly too high, most of all in the magnets Fe and FeSn, at 1.7 and 2.6 times the measured."}, "notes": ["BoltzTraP2 interpolated the bands from 2347 irreducible k-points. The sums over the Fermi surface are at 300 K, without spin–orbit coupling. The plasma frequency is Drude's, unscreened. All electrons are taken to have one mean free path λ, which isn't calculated. Correlations that make electrons heavier are left out."], "caution": "The crystal's structure or ground state is in some doubt; see the notes after the results.", "structure": {"cell": {"a": 6.889, "b": 6.913, "c": 7.975, "alpha": 74.23, "beta": 75.21, "gamma": 85.88}, "sites": [["Cu", "2i", 0.1336, 0.2322, 0.4192], ["Cu", "2i", 0.2315, 0.8656, 0.4823], ["Mo", "2i", -0.0002, 0.0007, 0.7652], ["Mo", "2i", 0.0761, 0.7251, 0.0441], ["Mo", "2i", 0.2732, 0.0747, 0.9202], ["Se", "2i", 0.1904, 0.3491, 0.6546], ["Se", "2i", 0.2045, 0.338, 0.1024], ["Se", "2i", 0.34, 0.7939, 0.1997], ["Se", "2i", 0.3465, 0.8058, 0.7453]], "relaxed_in": "r²SCAN", "starting_structure": "a measured one from the Crystallography Open Database"}, "values": {"plasma_frequency_eV": 0.99, "rms_fermi_velocity_1e5_m_per_s": 1.32, "resistivity_times_mean_free_path_1e-16_ohm_m2": 81.2, "lowest_plasma_frequency_eV": 0.65, "highest_plasma_frequency_eV": 1.37, "resistivity_times_mean_free_path_along_best_axis_1e-16_ohm_m2": 52.9, "resistivity_times_mean_free_path_along_worst_axis_1e-16_ohm_m2": 138}, "ground_state": {"method": "r²SCAN", "program": "dft", "energy_above_hull_meV_per_atom": 36, "magnetic_order": "none"}, "notes_on_the_results": {"notes": ["The plasma frequency is 1.37 eV at 3° from c, 0.79 at 9° from [1−10] and 0.65 at 24° from [11−1], with a root mean square of 0.99. On their own k-mesh, these sums have 0.42 states per eV and atom at the Fermi level.", "The resistivity times λ is 52.9 × 10⁻¹⁶ Ω m² at 4° from c, 92.5 at 7° from [1−10] and 138 at 24° from [11−1], with a harmonic mean of 81.2.", "The remaining notes are on the crystal's structure and ground state.", "The crystal's relaxation moved far from the starting structure.", "Its volume ends 7% larger than in the measured structure from which it began, which is beyond the usual error."]}, "run_times": {"this_property": ["r²SCAN single point with band energies, 10 runs (18 atoms, 144 k-points): from 43 s (bands at 320 k-points) to 2.2 min (bands at 783 k-points) on 16 vCPUs (AMD EPYC), summing to 12 min.", "BoltzTraP2, band interpolation and Boltzmann transport, 4 runs (18 atoms): from 2 s (4 bands, 123 irreducible k-points) to 20 s (5 bands, 2,347 irreducible k-points) on 4 vCPUs (AMD EPYC), summing to 27 s.", "Together these used 3.3 vCPU-hours."]}}